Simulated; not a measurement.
{"formula": "Ag2BiGaS4", "space_group": "Pmn2_1", "property": "band gap under pressure", "method": {"name": "r²SCAN, from cells of slightly less and more volume with the shape and atoms relaxed, at 0 K", "program": "dft", "known_error": "In our tests of r²SCAN on nine mostly stiff crystals without moments, the gap's dE/d ln V was on average 1.0 eV from the measured one and its dE/dP 7 meV per GPa, though a soft crystal's error per GPa can be many times that."}, "notes": ["The slopes leave out spin–orbit coupling, which can change them.", "The remaining notes are on the crystal's structure and ground state.", "r²SCAN puts Cu's and Ag's filled d levels too high, so such a compound's gap is typically 0.6 to 1.1 eV too narrow, and can close.", "With spin–orbit coupling a gap in r²SCAN is usually too narrow, so it needn't be nearer the real one than the gap without."], "caution": "Some of these results are doubtful; see the notes after them.", "structure": {"cell": {"a": 8.981, "b": 6.713, "c": 6.372}, "sites": [["Ag", "4b", 0.2525, 0.1904, 0], ["Bi", "2a", 0, 0.2894, 0.478], ["Ga", "2a", 0, 0.6644, 0.9985], ["S", "2a", 0, 0.3396, 0.8871], ["S", "2a", 0, 0.6616, 0.3638], ["S", "4b", 0.2084, 0.8213, 0.8944]], "relaxed_in": "r²SCAN", "starting_structure": "a calculated one from the Alexandria database"}, "values": {"gap_slope_with_pressure_meV_per_GPa": null, "gap_slope_with_log_volume_eV": null, "least_direct_gap_slope_with_log_volume_eV": 1.59, "hydrostatic_bulk_modulus_GPa": 40.7}, "ground_state": {"method": "r²SCAN", "program": "dft", "energy_above_hull_meV_per_atom": 54, "band_gap_eV": 1.38, "band_gap_with_spin_orbit_eV": 1.17, "magnetic_order": "none"}, "notes_on_the_results": {"notes": ["With 2% less and more volume (steps of 0.02 in ln V), and the shape and atoms relaxed, the pressure changes by +0.84 and −0.79 GPa, which is a bulk modulus of 40.7 GPa. Each 1% of volume changes a by −0.11%, b by 0.69% and c by 0.41%.", "The r²SCAN gap changes by −59 meV when squeezed and by +45 meV when stretched. Those make no single slope, as the top of the valence bands moves to another k-point when stretched. The squeezed side alone gives a dE/d ln V of 2.94 eV and the stretched side 2.26, and neither counts as a result.", "The least direct gap changes by −32 meV when squeezed and by +31 meV when stretched, so its dE/d ln V is 1.59 eV and its dE/dP is −39.0 meV per GPa."]}, "run_times": {"this_property": ["r²SCAN relaxation in a fixed cell, 6 runs (16 atoms, 96 k-points): from 24 s (3 steps) to 43 s (6 steps) on 16 vCPUs (AMD EPYC), summing to 3.1 min.", "r²SCAN single point with band energies, 3 runs (16 atoms, 24 k-points): from 11 s (bands at 48 k-points) to 14 s (bands at 49 k-points) on 16 vCPUs (AMD EPYC), summing to 38 s.", "Together these used 60 vCPU-minutes."]}}